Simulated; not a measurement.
{"formula": "KNa2HfF8", "space_group": "P2/m", "property": "altermagnetism and spin splitting", "method": {"name": "r²SCAN", "program": "dft", "known_error": "Its classing of a given order agreed with a second analysis for all 137 antiferromagnets in our tests, so it is as sure as the calculated order and structure."}, "notes": ["The values leave out spin–orbit coupling.", "The remaining notes are on the crystal's structure and ground state.", "Where the moments lie on non-metals, the gap in r²SCAN can be far narrower than a hybrid functional's.", "r²SCAN can choose the wrong magnetic order, or give one to a crystal that really has none."], "caution": "The crystal's structure or ground state is in some doubt; see the notes after the results.", "values": {"is_altermagnet": false, "largest_spin_moment_within_a_sphere_μB": 0.47}, "structure": {"cell": {"a": 4.716, "b": 7.47, "c": 5.251, "beta": 90.14}, "sites": [["K", "1a", 0, 0, 0], ["Na", "2l", 0.5, 0.2693, 0.5], ["Hf", "1b", 0, 0.5, 0], ["F", "2m", 0.2093, 0, 0.5309], ["F", "2n", 0.2473, 0.5, 0.689], ["F", "4o", 0.2349, 0.3035, 0.1513]], "relaxed_in": "r²SCAN", "starting_structure": "a calculated one from the Alexandria database"}, "ground_state": {"method": "r²SCAN", "program": "dft", "energy_above_hull_meV_per_atom": 50, "magnetic_order": "antiferromagnetic"}, "notes_on_the_results": {"notes": ["In the calculated order, spins are parallel out to 2.00 Å, and opposed in all of the F1–F1 pairs at 2.76 Å. An element's sites are numbered as they come in the structure. The real crystal's pattern can be another.", "It isn't an altermagnet, since a translation takes one spin's atoms to the other's, which makes the two spins' bands the same at every k-point. None of the orders that were searched is one.", "The remaining notes are on the crystal's structure and ground state.", "Started from a learned potential's guess instead, DFT relaxes the crystal into another form, with space group P2/m and 15.89 Å³ per atom, which is 12 meV per atom lower, and which the energy above the hull doesn't count."]}}